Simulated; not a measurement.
{"material": "amorphous SiO₂/largely crystalline HfO₂ with an oxide layer of Ag, at 10.9×10¹⁴ cations/cm²", "family": "thinner and thicker dipole layers between amorphous silica and largely crystalline hafnia", "design": {"dopant": "Ag", "codopant": null, "share": 50, "cations": 12}, "added_cations_1e14_per_cm2": {"Ag": 10.88}, "method": "Learned potentials made this structure. NEP89 quenched the two films, and PET-MAD relaxed them, and then, with every mass set to 25 u, melted the middle of the stack at 5000 K, held it at 3200 K for 4.5 ps, cooled it to 1400 K in 9 ps and then to 100 K, and relaxed it. r²SCAN at 500 eV (PAW, Γ point, dipole correction) then relaxed it for up to 12 steps, towards 0.12 eV/Å. Atoms tagged 0 stayed where the potentials put them, and those tagged 2 moved as one body. The undoped stacks' and crystalline oxides' values were calculated beforehand in the DFT code, with the same PAW files. A threshold shift is the vacuum step of a blank, which is the same stack with a layer of HfO₂, less this stack's. The blank's layer has as many cations as this one. What HSE06 adds to the blank is taken from a blank with eight. No cell was tested for whether bonds still join the silica to the hafnia.", "check_against_measurements": "At this dose the method failed its check. With La, Al and Y, mean shifts from the blank were 0.37 V off, where predicting no shift gives 0.29, though the three came out in the measured order. From the stack with no layer, which wasn't the check's zero, they were 0.20 V off. The measured values were interpolated or scaled from other doses, and the other elements and quantities are unchecked at this one. No measured shift was compared for Ag.", "limits": "There is no silicon channel, gate metal or fixed charge, and the layer was put at the interface by hand. The potentials have no explicit long-range electrostatics. PET-MAD's energies favour large dipoles more than r²SCAN's do, so it probably exaggerates differences between layers. The slab's free faces can set its gap. The melt's height is fixed by an assumed volume for each oxide, which the added thickness mostly repeats.", "note": "This is one small glass. Its step scatters from glass to glass by 0.6 to 1.2 V, depending on the layer, so only the mean of many is a prediction. A state's shares are as the DFT code divides it among the atoms, and another division would give other shares.", "zero_of_the_shifts": "The blank only adds HfO₂ to HfO₂, which should shift nothing, yet its vacuum step lies 0.41 ± 0.05 V from that of the stack with no layer, for an unknown cause. So the zero of these shifts is unsure by about that much, and those from the blank were mostly more negative than the measured ones.", "threshold_shift_of_all_cells_V": {"mean": -1.134, "standard_error": 0.082, "cells": 111, "mean_from_the_stack_with_no_layer": -0.73}, "r2SCAN": {"vacuum_step_hafnia_less_silica_eV": 1.024, "slab_gap_eV": 0.936, "highest_filled_state_shares": {"O": 0.93, "Si": 0.0, "Hf": 0.04, "Ag": 0.03}, "lowest_empty_state_shares": {"O": 0.4, "Si": 0.03, "Hf": 0.03, "Ag": 0.54}, "threshold_shift_V": -2.751, "largest_force_left_eV_per_angstrom": 0.101, "dopants": {"Ag": {"effective_coordination_number": 2.86, "oxygen_bond_angstrom": 2.267, "share_of_its_oxygens_on_Si": 0.45, "share_of_its_oxygens_on_Hf": 0.69}}, "Si_O_Si_bridges": 45, "oxygens_on_one_Si": 7, "O_O_bonds": 0}, "structure_from_the_learned_potentials": {"cell_angstrom": [10.5, 10.5, 30.0], "elements": "O O O Si O Si Si Si Si O O O Si O O Si O O Si O Si O O Si O Si O Si O Si O O O O O Si O O Si O Si O O O O O O Si O O O O O O O Si O Si Si Si Si O Si O O O O O Si O O O O Hf O Hf Hf O O O O O O O O O Hf Hf O O O Hf O Hf O O O O Hf O Hf O O O Hf O Hf Hf O O O O Hf Hf Hf O Hf Hf O Hf O O O Hf Hf Hf O O O Hf O Hf O O O O O O O O Hf O O O Ag O Ag Ag O O O O Ag O Ag Ag Ag Ag Ag Ag Ag Ag", "tags": "101001111001011111000011000010001111110101010010000100011110101101010100221221221222211121211122222122112111212212211112111122121221112121111222111111111111111111", "positions_angstrom": [[2.118, 4.315, 10.691], [8.64, 5.703, 7.75], [2.01, 9.76, 9.433], [5.654, 4.928, 6.94], [6.681, 10.021, 9.049], [5.388, 0.422, 8.899], [9.362, 3.448, 10.991], [2.99, 7.666, 14.574], [1.228, 4.596, 9.315], [6.353, 4.644, 8.386], [8.553, 8.902, 7.632], [0.271, 2.891, 11.935], [1.719, 0.686, 8.731], [6.976, 0.228, 11.916], [6.615, 5.689, 11.649], [8.552, 0.46, 11.482], [4.35, 9.75, 8.436], [9.441, 0.003, 12.748], [2.967, 1.622, 6.162], [2.766, 3.223, 5.851], [8.082, 9.222, 9.129], [2.188, 3.916, 8.22], [7.683, 7.784, 9.905], [1.669, 2.758, 11.138], [8.873, 7.211, 5.603], [7.969, 4.474, 8.597], [9.904, 9.843, 5.591], [2.728, 4.519, 6.804], [8.902, 4.268, 12.471], [0.227, 0.651, 6.132], [0.451, 7.987, 6.972], [4.494, 1.259, 5.668], [5.12, 1.692, 13.09], [9.0, 10.02, 10.191], [8.201, 4.36, 10.164], [3.244, 8.774, 9.09], [1.504, 1.716, 9.928], [5.97, 8.099, 11.959], [8.563, 2.838, 6.209], [2.704, 1.258, 14.405], [8.208, 5.837, 6.179], [5.033, 1.094, 10.343], [2.876, 1.287, 7.756], [2.847, 2.162, 12.024], [8.455, 3.114, 7.822], [5.592, 3.574, 6.075], [1.431, 8.191, 14.632], [9.53, 8.482, 6.418], [0.432, 0.506, 7.747], [6.58, 5.996, 6.132], [1.726, 0.815, 5.469], [3.032, 6.166, 15.143], [4.114, 5.325, 7.066], [0.811, 6.047, 8.758], [7.326, 1.817, 5.793], [7.155, 7.224, 11.309], [4.347, 9.982, 12.243], [3.593, 2.273, 13.466], [4.387, 8.418, 11.899], [1.43, 6.865, 7.506], [5.421, 0.658, 11.859], [1.761, 5.754, 6.355], [7.816, 5.431, 12.749], [10.41, 3.777, 9.693], [8.563, 4.352, 5.523], [3.51, 7.593, 12.986], [5.712, 1.647, 7.907], [3.803, 8.064, 10.443], [5.797, 2.002, 6.336], [8.424, 6.991, 12.398], [2.737, 7.598, 8.137], [9.898, 2.016, 5.828], [8.262, 3.115, 22.717], [9.736, 10.114, 24.102], [4.081, 0.828, 16.753], [9.738, 3.114, 24.102], [1.899, 8.364, 22.998], [7.092, 8.367, 20.854], [0.532, 4.862, 24.469], [3.012, 6.614, 22.714], [3.984, 8.587, 15.436], [5.733, 6.616, 22.52], [8.591, 1.365, 24.53], [3.34, 4.864, 24.528], [8.26, 6.617, 22.718], [8.638, 1.985, 10.978], [6.02, 3.056, 20.418], [4.392, 2.496, 17.866], [0.531, 8.365, 24.472], [1.986, 4.957, 18.43], [5.732, 10.114, 22.521], [7.473, 8.818, 17.615], [6.914, 4.846, 20.78], [1.762, 1.395, 16.276], [0.485, 3.113, 22.514], [5.78, 1.364, 24.477], [3.014, 3.114, 22.713], [8.591, 8.366, 24.53], [4.486, 3.113, 24.104], [7.885, 0.088, 18.393], [7.149, 1.366, 23.006], [3.339, 1.365, 24.527], [10.236, 1.194, 16.592], [1.897, 1.495, 20.878], [7.151, 4.865, 23.004], [9.457, 8.511, 17.049], [6.328, 6.695, 20.214], [1.823, 10.103, 20.32], [0.483, 10.113, 22.515], [4.437, 6.483, 19.754], [0.483, 6.615, 22.515], [8.592, 4.867, 24.529], [9.572, 1.118, 18.434], [7.147, 8.366, 23.007], [1.901, 4.863, 22.998], [0.179, 10.205, 19.242], [3.733, 9.358, 17.407], [2.141, 4.87, 16.432], [10.272, 2.758, 19.287], [4.483, 10.114, 24.105], [1.217, 3.324, 15.66], [7.131, 9.296, 15.708], [1.926, 4.907, 20.873], [2.527, 6.494, 19.762], [1.9, 1.365, 22.998], [9.736, 6.615, 24.101], [1.932, 8.172, 20.818], [5.78, 4.864, 24.474], [4.031, 4.032, 16.739], [4.484, 6.613, 24.104], [5.735, 3.114, 22.52], [0.786, 8.106, 16.659], [0.497, 6.122, 16.359], [3.405, 10.18, 19.226], [3.338, 8.364, 24.526], [7.351, 6.877, 18.457], [0.531, 1.365, 24.469], [6.998, 1.465, 20.86], [3.738, 3.752, 13.974], [6.317, 2.926, 18.349], [1.64, 3.214, 19.797], [3.011, 10.115, 22.714], [8.26, 10.115, 22.718], [5.779, 8.364, 24.479], [3.33, 5.295, 12.449], [7.336, 5.367, 14.292], [10.053, 8.171, 13.456], [6.569, 7.404, 14.925], [1.771, 9.924, 16.682], [5.501, 8.819, 18.033], [2.309, 7.726, 17.996], [2.243, 2.263, 18.007], [9.018, 10.403, 15.073], [4.08, 2.939, 19.807], [10.312, 3.651, 14.139], [5.561, 10.286, 20.169], [5.525, 0.142, 14.993], [6.99, 4.902, 17.701], [9.048, 5.762, 15.641], [9.084, 9.327, 20.596], [0.901, 0.545, 13.378], [5.464, 4.69, 15.243]]}, "structure_after_r2SCAN": {"cell_angstrom": [10.5, 10.5, 30.0], "elements": "O O O Si O Si Si Si Si O O O Si O O Si O O Si O Si O O Si O Si O Si O Si O O O O O Si O O Si O Si O O O O O O Si O O O O O O O Si O Si Si Si Si O Si O O O O O Si O O O O Hf O Hf Hf O O O O O O O O O Hf Hf O O O Hf O Hf O O O O Hf O Hf O O O Hf O Hf Hf O O O O Hf Hf Hf O Hf Hf O Hf O O O Hf Hf Hf O O O Hf O Hf O O O O O O O O Hf O O O Ag O Ag Ag O O O O Ag O Ag Ag Ag Ag Ag Ag Ag Ag", "tags": "101001111001011111000011000010001111110101010010000100011110101101010100221221221222211121211122222122112111212212211112111122121221112121111222111111111111111111", "positions_angstrom": [[2.124, 4.378, 10.691], [8.64, 5.703, 7.75], [1.968, 9.745, 9.413], [5.654, 4.928, 6.94], [6.681, 10.021, 9.049], [5.404, 0.444, 8.932], [9.419, 3.455, 10.984], [3.116, 7.969, 14.654], [1.237, 4.603, 9.319], [6.353, 4.644, 8.386], [8.553, 8.902, 7.632], [0.355, 2.874, 11.912], [1.719, 0.686, 8.731], [7.051, 0.222, 11.934], [6.76, 5.714, 11.716], [8.627, 0.464, 11.508], [4.336, 9.776, 8.511], [9.558, 0.034, 12.744], [2.967, 1.622, 6.162], [2.766, 3.223, 5.851], [8.082, 9.222, 9.129], [2.188, 3.916, 8.22], [7.686, 7.771, 9.86], [1.768, 2.794, 11.134], [8.873, 7.211, 5.603], [7.969, 4.474, 8.597], [9.904, 9.843, 5.591], [2.728, 4.519, 6.804], [9.114, 4.405, 12.406], [0.227, 0.651, 6.132], [0.451, 7.987, 6.972], [4.494, 1.259, 5.668], [5.226, 1.738, 13.095], [9.006, 10.022, 10.188], [8.228, 4.338, 10.152], [3.225, 8.773, 9.118], [1.608, 1.713, 9.95], [5.984, 8.104, 11.89], [8.563, 2.838, 6.209], [2.776, 1.53, 14.419], [8.208, 5.837, 6.179], [5.133, 1.175, 10.356], [2.876, 1.287, 7.756], [2.995, 2.33, 12.023], [8.455, 3.114, 7.822], [5.592, 3.574, 6.075], [1.547, 8.476, 14.705], [9.53, 8.482, 6.418], [0.432, 0.506, 7.747], [6.58, 5.996, 6.132], [1.726, 0.815, 5.469], [3.202, 6.476, 15.243], [4.114, 5.325, 7.066], [0.811, 6.047, 8.758], [7.326, 1.817, 5.793], [7.209, 7.254, 11.303], [4.411, 10.047, 12.184], [3.752, 2.438, 13.465], [4.417, 8.477, 11.897], [1.43, 6.865, 7.506], [5.51, 0.707, 11.869], [1.761, 5.754, 6.355], [8.035, 5.556, 12.745], [10.436, 3.754, 9.668], [8.563, 4.352, 5.523], [3.562, 7.752, 13.056], [5.712, 1.647, 7.907], [3.748, 8.071, 10.483], [5.797, 2.002, 6.336], [8.542, 7.124, 12.328], [2.737, 7.598, 8.137], [9.898, 2.016, 5.828], [8.628, 3.667, 22.766], [10.102, 10.666, 24.15], [4.206, 1.305, 16.749], [10.104, 3.666, 24.15], [2.265, 8.916, 23.047], [7.389, 8.923, 20.889], [0.898, 5.414, 24.518], [3.378, 7.166, 22.762], [4.059, 8.968, 15.473], [6.099, 7.168, 22.568], [8.957, 1.917, 24.579], [3.706, 5.416, 24.576], [8.626, 7.169, 22.766], [8.686, 2.001, 11.022], [6.335, 3.58, 20.465], [4.66, 2.934, 17.934], [0.897, 8.917, 24.521], [2.268, 5.48, 18.562], [6.098, 10.666, 22.569], [7.672, 9.278, 17.648], [7.225, 5.372, 20.813], [1.988, 1.837, 16.35], [0.851, 3.665, 22.562], [6.146, 1.916, 24.525], [3.38, 3.666, 22.762], [8.957, 8.918, 24.579], [4.852, 3.665, 24.152], [8.077, 0.59, 18.324], [7.515, 1.918, 23.054], [3.704, 1.917, 24.576], [10.443, 1.75, 16.733], [2.227, 2.039, 20.921], [7.517, 5.417, 23.052], [9.664, 8.918, 17.12], [6.586, 7.223, 20.354], [2.031, 10.661, 20.386], [0.849, 10.665, 22.563], [4.709, 7.077, 19.836], [0.849, 7.167, 22.564], [8.958, 5.419, 24.578], [9.712, 1.708, 18.552], [7.513, 8.918, 23.056], [2.267, 5.415, 23.047], [0.384, 10.816, 19.308], [3.87, 9.805, 17.454], [2.392, 5.211, 16.602], [10.528, 3.32, 19.369], [4.849, 10.666, 24.153], [1.503, 3.734, 15.632], [7.418, 9.57, 15.652], [2.258, 5.433, 20.955], [2.799, 7.041, 19.875], [2.266, 1.917, 23.046], [10.102, 7.167, 24.15], [2.243, 8.739, 20.874], [6.146, 5.416, 24.523], [4.34, 4.504, 16.823], [4.85, 7.165, 24.153], [6.101, 3.666, 22.568], [0.98, 8.499, 16.74], [0.736, 6.481, 16.534], [3.593, 10.721, 19.227], [3.704, 8.916, 24.574], [7.532, 7.403, 18.536], [0.897, 1.917, 24.518], [7.38, 2.017, 20.858], [4.053, 3.904, 13.957], [6.594, 3.43, 18.369], [1.892, 3.76, 19.894], [3.377, 10.667, 22.763], [8.626, 10.667, 22.766], [6.145, 8.916, 24.528], [3.119, 5.428, 12.696], [7.686, 5.535, 14.325], [9.988, 8.387, 13.711], [7.309, 7.626, 14.968], [1.901, 10.357, 16.709], [5.7, 9.387, 17.935], [2.521, 8.213, 18.08], [2.495, 2.894, 18.0], [9.312, 10.863, 15.336], [4.394, 3.423, 19.851], [10.754, 3.902, 13.985], [5.804, 10.858, 20.239], [5.697, 0.387, 15.146], [7.176, 5.451, 17.755], [9.463, 5.934, 15.621], [9.33, 9.839, 20.565], [0.963, 0.696, 13.492], [5.703, 5.049, 15.234]]}, "run_times": ["melt and quench of 2 cells with the learned potential PET-MAD, 64 runs (162 atoms): 2,714 to 6,648 s each on 4 vCPUs (AMD EPYC, Intel Xeon).", "r²SCAN relaxation, 126 runs (162 atoms): 126 to 1,139 s each on 16 vCPUs (AMD EPYC, Intel Xeon).", "HSE06 single point, 3 runs (162 atoms): 479 to 527 s each on 16 vCPUs (AMD EPYC)."]}